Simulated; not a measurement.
{"step": "Al(CH3CH(CH2)CH3)Cl* → Al(CH3CH(CH2)CH3)* + Cl*", "abbreviations": {"CH3CH(CH2)CH3": "isobutyl, C4H9"}, "face": "Al₃Sc(111)", "about": "Part of a network of reactions for the thermal atomic layer deposition of Al3Sc on itself. The slab was cut from the crystal at rev-vdW-DF2's lattice (a = 4.094 Å), and is 7.3 Å thick, with its lowest 50% of atoms held and Al and Sc outermost. In rev-vdW-DF2 it had the lowest surface energy of 9 endings of 5 low-index faces that aren't polar, each in its smallest cell, at chemical potentials midway between those of the film's equilibria with its two neighbouring solids. In rev-vdW-DF2's tests of this slab with Cl, CO and an adatom, a finer k-mesh than the energies' moved an energy of adsorption by up to 0.03 eV (2.3%), a wider cell (where the site was the same) by 0.04 eV (2.8%), and more held layers by 0.11 eV (7.6%), where the percentages are of those energies' mean size.", "method": "Plane-wave PAW DFT in our DFT code. rev-vdW-DF2 made the structures and vibrations, from starts that learned potentials proposed, and r²SCAN+rVV10, optB88-vdW and RPBE are single points on those structures. optB88-vdW is close kin to rev-vdW-DF2, so their agreement shows little, and RPBE has no dispersion, so it binds large fragments too weakly. A star marks what is adsorbed. Each fragment is alone in its cell on a clean face, where a film that grows is crowded and rough. Energies are electronic, with no zero-point energy unless they say so. The slab is Al48Sc16, with its lowest 32 atoms held, in a cell of 1.16 nm² by 27.5 Å, with a dipole correction. Its k-mesh is 2×2 shifted for structures and 3×3 shifted for energies, which are extrapolated from a Gaussian smearing of 0.2 eV. Each energy had a search for lower electronic states. rev-vdW-DF2's also tested for a magnet, and the other methods have spin only where it found one. Wavenumbers are with the slab held still, so by the reduced mass the stretch of a bond to one of its atoms is too low, by up to about half where that atom is much the lighter. Reactants and products are each at their lowest found, and apart, from runs that aren't among those timed here. Atoms count as bonded within 1.22 times the sum of their covalent radii plus 0.1 Å, and hollows of different stacking aren't told apart.", "search": "The learned potential PET-MAD began 18 scans and 40 guesses with the bonds half made, and refined the lowest, which it also tried at 24 other places. Another learned potential climbed from 32 copies of the lowest tops. DFT tried 4 of the lowest paths, and a lower one may exist. Moves between sites and conformers are taken to be faster than the step. One calculator jumped between all these structures, which is the likely cause of any warning on its trajectory's energy.", "known_errors": ["Against 15 barriers of small molecules on Ru, Rh, Ir and NiAl, derived from measurements (three are those of functionals that match molecular beams, one of them RPBE), the mean absolute error was 0.41 eV (46% of the mean size) in rev-vdW-DF2, 0.50 (55%) in r²SCAN+rVV10, 0.35 (39%) in optB88-vdW and 0.16 (18%) in RPBE. On average rev-vdW-DF2 put the 7 from the gas 0.56 eV (77%) too low, the 5 splittings on the surface 0.29 eV (31%) too low and the 3 recombinations 0.28 eV (22%) too high. In rev-vdW-DF2, 29 differences between them of over 0.2 eV (0.87 on average) were 58% off, and 86% had the right sign. So rev-vdW-DF2 missed our pass mark (0.2 eV and 25%, with differences under 50% off and 85% right in sign). RPBE met it. Trends between faces are barely tested. No measured case had a halogen, a precursor or a large ligand, or was on Mo or a silicide.", "In all 26 whole reactions that were checked against tabulated enthalpies (of metal halides, carbonyls and RuO₄), all four methods put the way from the gaseous precursor to the film too far uphill, by a mean 1.6 to 1.9 eV a molecule (47% to 57% of the mean size). Their spread doesn't show this error, and how it's shared among the steps is unknown.", "A random 162 steps were searched again on PET-MAD alone, about three times as hard and from another seed. In rev-vdW-DF2 its top was over 0.1 eV lower (about 14% of a typical barrier) in 24, and that much higher in 11. Only 10 of the lower ones were converged saddles that lead to the products, and those were at most 0.5 eV lower.", "As a test of the program alone, VASP made r²SCAN+rVV10 single points on the same structures for 1099 steps of smaller fragments without spin. Its barriers differed from our DFT code's by a mean 0.004 eV (0.6% of their mean size), and by at most 0.03."], "outcome": "The top is a saddle that was converged on DFT's forces, with a negative curvature along its mode. DFT relaxations from its two sides gave the structures before and after it. Those could stop at 0.05 eV/Å, so either may be a shelf and no true minimum.", "top_above_the_reactants_eV": {"rev-vdW-DF2": 0.19, "r²SCAN+rVV10": 0.18, "optB88-vdW": 0.17, "RPBE": 0.19, "range": "0.02 eV, 11% of their mean size (0.02 eV without RPBE)"}, "reaction_energy_eV": {"rev-vdW-DF2": 0.06, "r²SCAN+rVV10": 0.01, "optB88-vdW": 0.06, "RPBE": 0.06, "range": "0.05 eV, of values near zero (0.05 eV without RPBE)", "signs": "too near zero to tell"}, "rates": {"about": "By transition-state theory, at kT/h over the highest in free energy of the top and the two sides, with no tunnelling, diffusion or count of equivalent paths. Where two fragments meet, a constant is per site, and is to be multiplied by both coverages. The adsorbate's atoms vibrate harmonically on a rigid slab, with imaginary modes and those under 50 cm⁻¹ raised to that, which understates the entropy of what is loosely bound.", "°C": [200, 300, 400], "forward": {"rev-vdW-DF2_zero_point_change_to_the_top_eV": -0.01, "rev-vdW-DF2_prefactor_over_the_top_at_300_°C_per_s": "5.7e+12", "log10_rate_constant_per_s": {"rev-vdW-DF2": [10.8, 11.2, 11.4], "r²SCAN+rVV10": [11.0, 11.3, 11.5], "optB88-vdW": [11.0, 11.3, 11.6], "RPBE": [10.8, 11.2, 11.4], "range": [0.2, 0.1, 0.2], "range_without_RPBE": [0.2, 0.1, 0.2]}}, "backward": {"rev-vdW-DF2_zero_point_change_to_the_top_eV": -0.01, "rev-vdW-DF2_prefactor_over_the_top_at_300_°C_per_s": "2.7e+12", "log10_rate_constant_per_s": {"rev-vdW-DF2": [11.1, 11.3, 11.5], "r²SCAN+rVV10": [10.7, 11.0, 11.3], "optB88-vdW": [11.4, 11.5, 11.7], "RPBE": [11.1, 11.3, 11.5], "range": [0.7, 0.5, 0.4], "range_without_RPBE": [0.7, 0.5, 0.4]}}}, "in_rev-vdW-DF2": {"apart": {"Al(CH3CH(CH2)CH3)Cl*": "Al to 2 Al and 1 Sc; Cl to 1 Sc", "Al(CH3CH(CH2)CH3)*": "Al to 3 Al", "Cl*": "Cl to 1 Al and 1 Sc"}, "along_the_path": {"before": {"eV_against_the_top_on_the_structures_mesh": -0.22, "parting_Al1–Cl15_Å": 2.28, "bonded": "Al to 2 Al and 1 Sc; Cl to 1 Sc"}, "top": {"eV_against_the_top_on_the_structures_mesh": 0.0, "parting_Al1–Cl15_Å": 3.14, "bonded": "Al to 3 Al and 1 Sc; Cl to 1 Sc"}, "after": {"eV_against_the_top_on_the_structures_mesh": -0.01, "parting_Al1–Cl15_Å": 3.67, "bonded": "Al to 3 Al; Cl to 1 Sc"}}, "at_the_top": {"bonds_to_the_slab_Å": {"Al1–Al(s)": [2.57, 2.6, 2.75], "Al1–Sc(s)": [3.41], "Cl15–Sc(s)": [2.38]}, "own_bonds_Å": {"Al1–C2": 1.99, "C2–C5": 1.54, "C5–C7": 1.53, "C5–C11": 1.53}, "bader_charge_e": "not given, as its basins were doubtful", "work_function_eV": {"clean": 4.43, "with_it": 4.41}, "d_band_centre_of_the_bonded_atoms_when_clean_eV": 1.95, "largest_move_of_a_slab_atom_Å": 0.39, "wavenumbers_cm-1": "43i 43 50 58 69 85 103 128 192 217 239 257 266 343 369 478 585 650 781 908 932 939 990 1002 1136 1167 1175 1276 1304 1314 1362 1385 1406 1423 1436 1447 2792 2878 2917 2919 2966 2970 2982 3012 3014", "structure_Å": "Al1 0.00 0.00 1.74; C2 -0.65 0.05 3.62; H3 0.24 0.13 4.27; H4 -1.21 1.00 3.72; C5 -1.52 -1.13 4.07; H6 -1.87 -0.91 5.10; C7 -0.73 -2.44 4.11; H8 0.15 -2.35 4.76; H9 -1.35 -3.27 4.48; H10 -0.37 -2.71 3.10; C11 -2.79 -1.30 3.21; H12 -3.49 -2.02 3.66; H13 -3.31 -0.35 3.05; H14 -2.49 -1.74 2.23; Cl15 2.66 -1.46 2.58; Sc(s) 2.67 -1.45 0.19; Al(s) -0.20 -1.65 -0.22; Al(s) -1.71 1.10 -0.11; Al(s) 1.38 1.15 -0.13"}}, "run_times": ["a search for a fragment's poses with the learned potential PET-MAD (79 atoms): 1,009 s on 16 vCPUs (Intel Xeon).", "a search for a step's saddles with the learned potential PET-MAD (79 atoms): 655 s on 16 vCPUs (AMD EPYC).", "rev-vdW-DF2 search for a saddle and its ends in our DFT code, with the learned potential PET-MAD choosing the steps, 2 runs (79 atoms): 584 to 1,036 s each on 16 vCPUs (Intel Xeon).", "rev-vdW-DF2 relaxation of a slab in our DFT code (64 atoms): 17 s on 16 vCPUs (AMD EPYC).", "rev-vdW-DF2 single point on a slab in our DFT code, with a search for lower electronic states, 3 runs (64 to 79 atoms): 16 to 329 s each on 16 vCPUs (AMD EPYC, Intel Xeon).", "r²SCAN+rVV10 single point on a slab in our DFT code, with a search for lower electronic states, 2 runs (64 to 79 atoms): 84 to 87 s each on 16 vCPUs (AMD EPYC).", "optB88-vdW single point on a slab in our DFT code, with a search for lower electronic states, 2 runs (64 to 79 atoms): 23 to 80 s each on 16 vCPUs (AMD EPYC, Intel Xeon).", "RPBE single point on a slab in our DFT code, with a search for lower electronic states, 2 runs (64 to 79 atoms): 19 to 59 s each on 16 vCPUs (AMD EPYC, Intel Xeon).", "searches for saddles and their ends with a learned potential, and not DFT (79 atoms): 23 s on one shared H100.", "rev-vdW-DF2 force constants of an adsorbate by finite differences in our DFT code, 3 runs (79 atoms): 289 to 793 s each on 16 vCPUs (AMD EPYC, Intel Xeon)."]}